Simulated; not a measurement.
{"formula": "La6As3Se2S", "space_group": "C2/m", "property": "electric field gradients and quadrupole couplings", "method": {"name": "r²SCAN+rVV10", "program": "dft", "known_error": "In our tests on 74 crystals, 83 quadrupole couplings of various elements lay typically 10% from the measured ones, and within 25% four times in five, though small ones can be far off."}, "notes": ["The gradients are for atoms at rest. Vzz is the tensor's principal value of largest size. A coupling is the size of eQVzz/h, for the isotope's tabulated quadrupole moment Q (Stone, IAEA, INDC(NDS)-0833, 2021). A site's number counts its element's sites in the structure's order."], "caution": "Some of these results are doubtful; see the notes after them.", "structure": {"cell": {"a": 18.772, "b": 4.313, "c": 8.614, "beta": 103}, "sites": [["La", "4i", 0.1647, 0, 0.0879], ["La", "4i", 0.1655, 0, 0.5775], ["La", "4i", 0.4979, 0, 0.7474], ["As", "2a", 0, 0, 0], ["As", "4i", 0.3324, 0, 0.666], ["Se", "4i", 0.3337, 0, 0.1668], ["S", "2c", 0, 0, 0.5]], "relaxed_in": "r²SCAN+rVV10", "starting_structure": "a calculated one from the Alexandria database"}, "values": {"sites": {"La1": {"Vzz_1e21_V_per_m2": 0.59, "asymmetry": 0.09, "isotope": "139La", "quadrupole_coupling_size_MHz": 2.93, "highest_NQR_line_MHz": 0.628}, "La2": {"Vzz_1e21_V_per_m2": 1.03, "asymmetry": 0.54, "isotope": "139La", "quadrupole_coupling_size_MHz": 5.14, "highest_NQR_line_MHz": 1.07}, "La3": {"Vzz_1e21_V_per_m2": -0.94, "asymmetry": 0.78, "isotope": "139La", "quadrupole_coupling_size_MHz": 4.68, "highest_NQR_line_MHz": 0.937}, "As1": {"Vzz_1e21_V_per_m2": 1.37, "asymmetry": 0.93, "Vzz_axis": "at 73° to its shortest bond (to La)", "isotope": "75As", "quadrupole_coupling_size_MHz": 10.3, "highest_NQR_line_MHz": 5.84}, "As2": {"Vzz_1e21_V_per_m2": 1.3, "asymmetry": 0.41, "Vzz_axis": "at 65° to its shortest bond (to La)", "isotope": "75As", "quadrupole_coupling_size_MHz": 9.74, "highest_NQR_line_MHz": 5.0}, "Se": {"Vzz_1e21_V_per_m2": -1.49, "asymmetry": 0.29}, "S": {"Vzz_1e21_V_per_m2": -0.59, "asymmetry": 0.42, "isotope": "33S", "quadrupole_coupling_size_MHz": 0.983, "highest_NQR_line_MHz": 0.506}}}, "ground_state": {"method": "r²SCAN+rVV10", "program": "dft", "energy_above_hull_meV_per_atom": 4, "magnetic_order": "none"}, "notes_on_the_results": {"notes": ["At As1, a coarser mesh of k-points changes the gradient by 8%.", "At As2, a coarser mesh of k-points changes the gradient by 7%.", "By Löwdin's projections, As1's p orbital along the axis of Vzz holds 1.32 electrons, and the two across it 1.31 each on average; As2's p orbital along the axis of Vzz holds 1.31 electrons, and the two across it 1.31 each on average. These counts move charge from anions to cations, so they compare only between sites with like neighbours, and to about 0.03 electron. In our tests an imbalance of under 0.2 electron followed the gradient poorly.", "At La1, La2, La3, Se and S, a coarser mesh of k-points may change the gradient by up to a quarter, or by 0.04 × 10²¹ V/m² where it is small.", "Where the asymmetry is near 1, Vzz's sign and axis say little."]}, "run_times": {"this_property": ["r²SCAN+rVV10 single point with electric field gradients, 2 runs (12 atoms): 21 s (288 k-points) and 34 s (648 k-points) on 16 vCPUs (AMD EPYC).", "r²SCAN+rVV10 single point (12 atoms, 288 k-points): 32 s on 16 vCPUs (AMD EPYC).", "Together these used 23 vCPU-minutes."]}}